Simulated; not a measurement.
{"formula": "K4RuH6", "space_group": "R-3c", "property": "band gap", "method": {"name": "HSE06, without phonons or spin–orbit coupling, but for the values that name the coupling", "program": "dft", "known_error": "In our tests on 13 compounds of Ru, Rh or Os without moments, to which it gave under 2.3 eV, HSE06's gap was always wider than the measured one, by 0.35 eV on average."}, "structure": {"cell": {"a": 10.131, "c": 12.896}, "sites": [["K", "6a", 0, 0, 0.25], ["K", "18e", 0.3711, 0, 0.25], ["Ru", "6b", 0, 0, 0], ["H", "36f", 0.0191, 0.1514, 0.4216]], "relaxed_in": "r²SCAN", "starting_structure": "a calculated one from the Alexandria database"}, "values": {"band_gap_eV": 2.27, "gap_type": "direct", "valence_top_at": "Γ", "conduction_bottom_at": "Γ", "least_direct_gap_eV": 2.27, "band_gap_with_spin_orbit_eV": 2.21}, "ground_state": {"method": "r²SCAN", "program": "dft", "energy_above_hull_meV_per_atom": 17, "band_gap_eV": 1.28, "magnetic_order": "none"}, "notes_on_the_results": {"notes": ["The gap with spin–orbit coupling is HSE06's, less the 0.06 eV that the coupling takes from the gap in r²SCAN on this structure."]}, "run_times": {"this_property": ["HSE06 single point with band energies (22 atoms, 54 k-points, bands at 2 k-points): 64 s on 16 vCPUs (Intel Xeon).", "r²SCAN+SOC single point with band energies (22 atoms, 32 k-points, with a search for the band edges over many further k-points): 16 s on 16 vCPUs (Intel Xeon).", "Together these used 21 vCPU-minutes.", "Of these, the runs added for a study of the band edges with spin–orbit coupling (methods run: r²SCAN+SOC) used 4.3 vCPU-minutes.", "A calculation may also rest on runs that weren't added for it."]}}